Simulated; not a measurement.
{"formula": "AgAsS2", "space_group": "P2_1", "property": "Bader charges", "method": {"name": "r²SCAN, with Bader's analysis of the density", "program": "our DFT code", "known_error": "In our tests on over 100 crystals, our DFT code's and VASP's mean charges of an element differed by 0.01 e in the median, and by about 0.3 e at most, in perchlorates, where our DFT code's match a calculation with all the electrons."}, "notes": ["Sites are numbered by element in the order of the structure's list, and are given only where an element's atoms differ by 0.05 e or more.", "A Bader charge is not an oxidation state: in a salt it's usually smaller, and in an alloy it also counts how the atoms share the space.", "Our own script averages the atoms' charges, and gives any maximum of the density on a bond between two like atoms of a non-metal or metalloid to those atoms.", "The remaining notes are on the crystal's structure and ground state.", "r²SCAN puts Cu's and Ag's filled d levels too high, so such a compound's gap is typically 0.6 to 1.1 eV too narrow, and can close."], "caution": "The crystal's structure or ground state is in some doubt; see the notes after the results.", "structure": {"cell": {"a": 5.248, "b": 4.359, "c": 7.577, "beta": 91.95}, "sites": [["Ag", "2a", 0.1497, 0, 0.1036], ["As", "2a", 0.2792, -0.0091, 0.6134], ["S", "2a", 0.2989, 0.636, 0.3797], ["S", "2a", 0.3037, 0.6821, 0.8473]], "relaxed_in": "r²SCAN", "starting_structure": "a calculated one from the Alexandria database"}, "values": {"mean_charges_e": {"Ag": 0.44, "As": 0.87, "S": -0.66}, "charges_of_unlike_sites_e": {"S1": -0.63, "S2": -0.68}, "mean_basin_volumes_Å3": {"Ag": 20.6, "As": 18.4, "S": 23.8}}, "ground_state": {"method": "r²SCAN", "program": "our DFT code", "energy_above_hull_meV_per_atom": 30, "magnetic_order": "none"}, "notes_on_the_results": {"notes": ["The remaining notes are on the crystal's structure and ground state.", "The crystal lies 30 meV per atom above another structure of this formula, a measured one (COD 9008166) in space group R-3."]}, "run_times": {"this_property": ["Our DFT code, r²SCAN single point with Bader charges (8 atoms, 224 k-points): 41 s on 4 vCPUs (Intel Xeon)."]}}